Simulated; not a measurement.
{"material": "amorphous B₅₆Si₂₃Ca₂₁ oxide", "nominal_atomic_percent": {"B": 22.31, "Ca": 8.37, "O": 60.16, "Si": 9.16}, "how_its_cells_were_made": "The learned potential PET-MAD-S 1.6 cooled 6 melts of about 98 atoms (starting temperature 3500 to 4400 K) at 97 to 120 K/ps, with its pressure corrected to DFT's, to 45% of their starting temperature, and then to 300 K in a few ps. VASP, in r²SCAN+rVV10 without spin, then relaxed each glass's atoms and volume at 0 K. Springs kept the hot anions from pairing. So fast a quench leaves more disorder than a real glass has, and the composition may really crystallise or unmix.", "caution": "Some of these results are doubtful; see the notes after them.", "cell": "Number 5 of 6. One cell's values scatter about the glass's.", "atoms_in_the_cell": {"B": 22, "Ca": 8, "O": 59, "Si": 9}, "structure": {"method": "A learned potential's quench, last relaxed in r²SCAN+rVV10 by our DFT code.", "cubic_cell_side_angstrom": 10.685, "positions_angstrom": {"B": [[2.45, 7.82, 6.83], [7.84, 4.21, 8.11], [4.52, 1.02, 9.09], [9.95, 3.58, 8.95], [3.88, 9.26, 2.7], [0.67, 1.07, 7.37], [7.21, 10.02, 4.55], [5.45, 4.54, 1.93], [0.55, 4.49, 1.49], [2.14, 0.25, 9.46], [6.02, 8.16, 3.69], [4.92, 2.57, 7.24], [7.55, 6.63, 5.02], [3.57, 4.65, 7.69], [10.43, 6.78, 0.64], [7.53, 8.34, 7.78], [2.65, 10.64, 4.62], [8.35, 2.46, 3.47], [0.26, 10.13, 5.79], [8.96, 8.57, 5.83], [7.84, 4.04, 5.61], [3.85, 6.33, 9.6]], "Ca": [[7.09, 2.53, 0.19], [10.61, 9.04, 8.78], [4.05, 6.13, 4.67], [5.58, 2.31, 3.89], [0.99, 8.26, 3.4], [1.16, 5.95, 9.11], [7.31, 1.16, 6.76], [8.75, 9.09, 1.68]], "O": [[7.53, 5.32, 5.41], [3.22, 1.2, 4.66], [6.33, 7.07, 4.49], [2.27, 4.78, 6.99], [8.67, 7.37, 5.08], [10.38, 7.29, 10.08], [10.22, 7.39, 1.81], [4.76, 8.15, 3.21], [1.5, 7.69, 7.66], [3.01, 9.64, 3.8], [4.56, 9.18, 10.47], [7.88, 3.1, 4.64], [5.82, 4.33, 0.75], [4.6, 5.54, 7.01], [1.8, 6.22, 4.12], [7.78, 1.11, 9.12], [3.41, 7.9, 6.04], [10.35, 8.95, 5.5], [5.61, 2.76, 6.13], [0.19, 4.58, 2.8], [6.87, 10.25, 0.49], [6.57, 0.48, 4.65], [1.11, 2.29, 6.98], [9.17, 9.77, 10.27], [5.1, 6.75, 9.29], [4.68, 10.32, 2.1], [8.05, 9.68, 5.58], [3.37, 0.45, 8.77], [8.13, 3.59, 6.91], [1.37, 1.42, 2.96], [1.06, 0.35, 8.44], [3.3, 5.21, 9.06], [1.29, 3.44, 1.02], [0.19, 5.41, 0.56], [10.57, 4.35, 7.99], [10.63, 2.66, 9.61], [10.24, 1.46, 1.14], [5.21, 4.79, 3.15], [2.34, 3.65, 4.11], [2.96, 7.08, 10.35], [5.03, 1.09, 10.4], [1.98, 9.52, 9.99], [2.89, 8.66, 1.74], [8.62, 3.83, 9.2], [8.83, 8.36, 7.31], [1.93, 1.18, 10.53], [7.0, 9.11, 3.45], [7.54, 2.39, 2.41], [3.92, 2.39, 2.42], [3.95, 3.31, 7.82], [6.65, 7.39, 7.28], [7.08, 9.27, 8.67], [6.82, 5.02, 8.36], [1.57, 10.35, 5.44], [10.36, 0.4, 6.61], [5.33, 1.48, 8.06], [0.24, 4.37, 5.41], [10.31, 10.12, 2.88], [9.56, 1.87, 3.65]], "Si": [[0.94, 3.88, 6.78], [7.8, 10.33, 9.74], [2.72, 2.21, 3.4], [3.06, 8.66, 0.13], [10.53, 0.99, 2.68], [5.78, 6.19, 7.92], [5.24, 10.39, 0.61], [1.15, 4.77, 4.1], [0.73, 2.12, 0.25]]}}, "density": {"method": "The volume that VASP's r²SCAN+rVV10 gave after the learned potential's quench.", "known_error": "It was 4% from the measured density (root mean square) in 45 oxide glasses and dense films.", "g_per_cm3": 2.39}, "thermal_conductivity": {"method": "Calculated by the harmonic theory of Allen and Feldman, in r²SCAN+rVV10 without spin, by our plane-wave PAW DFT code. That relaxed the cell's atoms again at its volume, to 0.003 eV/Å, and found its force constants by perturbation theory, at 500 eV and Γ. They were interpolated to 4×4×4 wavevectors, with the long-ranged forces of the Born charges. A mode's diffusivity sums its couplings to the others by the heat flux, and we gave that sum's delta function a Gaussian's standard deviation of 1.7 meV, which is four spacings of the lower half of the modes. The modes have Bose–Einstein statistics, and the structure is frozen at every temperature. Anharmonicity, the long free paths of sound waves, any electrons' heat and a film's interfaces are left out.", "known_error": "It usually reads low, and it failed its check on films. For about 55 bulk oxide glasses at room temperature, it gave a median 0.8 of the measured value, and 0.65 to 1.1 for eight in ten. About a quarter of those were measured as diffusivities, which we multiplied by our own heat capacities. For 19 oxide and nitride films the median was 0.8 too, but that range was 0.5 to 1.6, and it predicted the changes between one laboratory's films no better than assuming none. In–Zn and In–Ga–Zn oxides read 0.45 to 0.75, and no oxide of Hf or Zr could be checked. Other temperatures are nearly unchecked, and the cold values can be much lower still, as Si₃N₄'s was at 100 K.", "cautions": ["Some of these results are doubtful; see the notes after them."], "at_300_k_w_per_m_k": 0.724, "along_x_y_and_z_at_300_k_w_per_m_k": [0.71, 0.754, 0.709], "by_temperature_w_per_m_k": {"100 K": 0.39, "150 K": 0.518, "200 K": 0.606, "250 K": 0.672, "300 K": 0.724, "400 K": 0.8, "500 K": 0.852, "600 K": 0.888}, "notes_on_the_results": {"cautions": ["In this cell, some interpolated modes away from Γ are imaginary, and are left out."]}}, "dielectric_response": {"method": "Perturbation theory in r²SCAN+rVV10 by our DFT code, on a shifted 2×2×2 mesh, with the ions' part from the harmonic modes at Γ. One soft mode can dominate that part in a cell.", "known_error": "These weren't themselves checked against measurements. In 356 oxide cells both constants were a median 2% above those of a method in VASP, whose static constant erred by about 25% against measured oxides. That one was 1.6 to 1.8 times too high for five of nine films with much La or Zr, and only 0.4 to 0.6 of the four highest measured constants, those of Nb₂O₅, SrTa₂O₆, LaLuO₃ and a bismuth borate.", "electronic_dielectric_constant": 2.44, "static_dielectric_constant": 5.61, "mean_born_charges_e": {"B": 2.26, "Ca": 2.37, "O": -1.65, "Si": 3.17}}, "notes_on_the_results": {"caution": ["In this cell, as last relaxed in r²SCAN+rVV10 by our DFT code, boron has only two neighbours within 2 Å at 2 of 22 sites. The learned potential's fast quench often leaves such atoms, which a real glass needn't have. In r²SCAN+rVV10, cells with them typically have a harmonic mode at 1,800 to 2,100 cm⁻¹, which cells without them lack."]}, "run_times": ["r²SCAN+rVV10 relaxation, perturbation theory with a field and Allen–Feldman sums in our DFT code (98 atoms): 374 s on 16 vCPUs (AMD EPYC)."]}